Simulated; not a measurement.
{"series": "the passivants of one bond (at Ge89–Ge96, one of the stack's own Ge–Ge bonds) in a stack of GeO₂ on Ge(001), by the passivant", "what_changes": "the passivant", "about": "These values are gathered from the members' own records, and the series may have further members that aren't given here. A pair of members is compared in the methods that have both. The methods disagree on it if two put it in opposite orders, each by more than any stated margin, and it's otherwise too close to tell if one is within that margin. Signs are counted likewise. A percentage is null where the mean size is within the margin. Agreement between methods doesn't show that they're right.", "quantities": [{"quantity": "the binding energy against the free atoms or radicals, in eV, with the Fermi level at mid-gap in Ge", "methods_and_checks": ["Plane-wave PAW DFT, with waves that fade out about a cutoff of 510 eV and end at 561, the one k-point (¼, ¼, ¼) and 0.01 eV of Gaussian smearing. The meta-GGA r²SCAN and the screened hybrid HSE06 each relaxed all the atoms, at a fixed lattice. The learned potential PET-MAD proposed the forms. Each defect is in its lowest held charge, and a group such as OH is whole unless a note says otherwise. A layer's band edges are calculated apart, in the same functional on a k-mesh, and lined up by the potential at its inner atoms. They are the bulk material's, and lack a thin layer's confinement, though a monolayer's are those of the lone sheet. A crystal's have r²SCAN's shift from spin–orbit coupling, which nothing else has, and a glass's lie in the tails of its bands. Against 10 measured activation energies of H₂'s reaction with dangling bonds and of the H's loss, with zero-point terms, HSE06 was 0.35 eV off on average (16% of their size). That missed our marks, but beat predicting no change between like cases. The others' mean misses were: HISS 0.36 eV (17%), r²SCAN 0.39 eV (18%). At the Si and Ge of a channel, its barriers counted from H₂ in the gas were on average 0.33 eV too low (21%), and its energies to free an H atom 0.48 eV too high (18%). Some of the measured barriers count from H₂ dissolved in the oxide, which could move that first error by 0.1 eV (6%) either way. Those are all in Si, SiGe, SiC or SiO₂, and no other material's, passivant's or step's energy was checked. r²SCAN's anharmonic X–H stretches were on average 2.6% from 12 measured ones, some of them on free surfaces. That failed our check, as it did no better between like cases than predicting no change. Against 10 measured levels of dangling bonds at Si and SiC under SiO₂, HSE06 was 0.58 eV off on average (28% of the gap). That failed our check, as it did no better between like cases than predicting no change. On Si its +1/0 levels were on average 0.31 eV too low (28%), and its 0/−1 levels 0.13 eV too high (12%). On SiC those of a C adatom over a second-layer C, which may not be the measured centre, were 2.01 eV too high (62%). Against 46 measured levels of main-group defects in bulk crystals, placed in the middle of such stacks' channels, HSE06 gave a value for 43, and was 0.13 eV off on average (7% of the gap). That missed our marks, but beat predicting no change between like cases. Against 24 measured levels of transition metals placed likewise, HSE06 was 0.18 eV off on average (13% of the gap). That passed our check. Against 9 measured levels in insulators, which are less surely assigned, HSE06 gave a value for 7, and was 0.54 eV off on average (8% of the insulator's calculated gap), mostly too low. That missed our marks, but beat predicting no change between like cases. Against 36 measured valence offsets at insulators, HSE06 was 0.73 eV off on average (36% of their size), mostly too low. That missed our marks, but beat predicting no change between like cases. HSE06's isotropic hyperfine couplings were a median of 22% from 9 measured ones. That missed our marks, but beat predicting no change between like cases. For GeO₂ on Ge(001), the HSE06 barrier for holes from Ge into amorphous GeO₂, as a mean over its interfaces, is 0.64 eV (16%) under the median of 3 laboratories' measurements, which span 0.9 eV. "], "members": [{"member": "2 F", "note": "With the passivant: In HSE06 these atoms have left their sites in the clean stack, by up to 2.4 Å: in charge +2, O152 and O188; in charge +1, Ge89, O152 and O188. The energies and levels of such a charge include that rearrangement.", "HSE06": 7.6, "HISS": 7.79, "r²SCAN": 8.13}, {"member": "2 H", "note": "In HSE06's charge +2 the passivant has left the defect's own atoms, and bonds to O134 and O192. In HSE06's charge +1 the passivant has left the defect's own atoms, and bonds to O134 and O192.", "HSE06": 4.04, "HISS": 4.16, "r²SCAN": 4.23}, {"member": "Cl", "note": "At mid-gap HSE06 has the charge 0 when bare, and −1 with the passivant. In HSE06's charge 0 the passivant has left the defect's own atoms, and bonds to Ge91. In HSE06's charge −1 the passivant is beyond a covalent bond's length from every atom of the stack. In HSE06's charge +1 and 0 the named bond is still whole, and another has broken. With the passivant: In HSE06's charge 0 the defect's rebonding has left Ge81 short of a bond, about 5 Å away and 2.3 Å into the Ge from interface 1, Ge(001) under GeO₂. In charge 0 an unpaired electron is centred there. A carrier on such an atom counts as staying at the defect, but the place given and the model of the images don't follow it there. ", "HSE06": 1.49, "HISS": 1.33, "r²SCAN": 1.83}, {"member": "F", "note": "At mid-gap HSE06 has the charge 0 when bare, and −1 with the passivant.", "HSE06": 3.11, "HISS": 3.15, "r²SCAN": 3.43}, {"member": "H", "note": "At mid-gap HSE06 has the charge 0 when bare, and −1 with the passivant. In HSE06's charge +1 the passivant has left the defect's own atoms, and bonds to O192. In HSE06's charge 0 the passivant has left the defect's own atoms, and bonds to O192. In HSE06's charge −1 the passivant has left the defect's own atoms, and bonds to O192. In HSE06's charge 0 and −1 the named bond is still whole, and another has broken. With the passivant: In HSE06 these atoms have left their sites in the clean stack, by up to 1.8 Å: in charge 0 and −1, O152, O188 and O192. The energies and levels of such a charge include that rearrangement.", "HSE06": 2.25, "HISS": 2.2, "r²SCAN": 2.32}, {"member": "H and F", "HSE06": 5.77, "HISS": 5.92, "r²SCAN": 6.16}, {"member": "H and OH", "HSE06": 4.76, "HISS": 4.91, "r²SCAN": 5.08}, {"member": "N", "note": "At mid-gap HSE06 has the charge 0 when bare, and +1 with the passivant. In HSE06's charge +1 the named bond is still whole, and another has broken. With the passivant: In r²SCAN charge −1 lies 0.80 eV lower, by its relaxation alone, once the defect has moved to a site nearby, which isn't counted here. With the passivant: In HSE06 these atoms have left their sites in the clean stack, by up to 1.5 Å: in charge +1, Ge92. The energies and levels of such a charge include that rearrangement.", "HSE06": 3.42, "HISS": 3.1, "r²SCAN": 3.53}, {"member": "NH", "HSE06": 3.35, "HISS": 3.38, "r²SCAN": 3.51}, {"member": "O", "HSE06": 5.01, "HISS": 5.09, "r²SCAN": 5.32}], "agreement": {"margin": 0.05, "all methods": {"on_each_member's_sign": {"agree": 10, "disagree": 0}, "on_each_pair's_order": {"agree": 43, "disagree": 1, "too_close_to_tell": 1}}, "HISS against HSE06": {"on_each_member's_sign": {"agree": 10, "disagree": 0}, "on_each_pair's_order": {"agree": 43, "disagree": 1, "too_close_to_tell": 1}, "mean_difference": 0.023, "mean_absolute_difference_as_percent_of_the_mean_size": 3.2, "mean_absolute_difference_in_changes_between_members_as_percent_of_their_mean_size": 8.6}, "r²SCAN against HSE06": {"on_each_member's_sign": {"agree": 10, "disagree": 0}, "on_each_pair's_order": {"agree": 44, "disagree": 0, "too_close_to_tell": 1}, "mean_difference": 0.274, "mean_absolute_difference_as_percent_of_the_mean_size": 6.7, "mean_absolute_difference_in_changes_between_members_as_percent_of_their_mean_size": 7.9}}}, {"quantity": "the energy that passivation takes up, in eV, with atoms exchanged with their elements and the Fermi level at mid-gap in Ge", "methods_and_checks": ["Plane-wave PAW DFT, with waves that fade out about a cutoff of 510 eV and end at 561, the one k-point (¼, ¼, ¼) and 0.01 eV of Gaussian smearing. The meta-GGA r²SCAN and the screened hybrid HSE06 each relaxed all the atoms, at a fixed lattice. The learned potential PET-MAD proposed the forms. Each defect is in its lowest held charge, and a group such as OH is whole unless a note says otherwise. A layer's band edges are calculated apart, in the same functional on a k-mesh, and lined up by the potential at its inner atoms. They are the bulk material's, and lack a thin layer's confinement, though a monolayer's are those of the lone sheet. A crystal's have r²SCAN's shift from spin–orbit coupling, which nothing else has, and a glass's lie in the tails of its bands. Against 10 measured activation energies of H₂'s reaction with dangling bonds and of the H's loss, with zero-point terms, HSE06 was 0.35 eV off on average (16% of their size). That missed our marks, but beat predicting no change between like cases. The others' mean misses were: HISS 0.36 eV (17%), r²SCAN 0.39 eV (18%). At the Si and Ge of a channel, its barriers counted from H₂ in the gas were on average 0.33 eV too low (21%), and its energies to free an H atom 0.48 eV too high (18%). Some of the measured barriers count from H₂ dissolved in the oxide, which could move that first error by 0.1 eV (6%) either way. Those are all in Si, SiGe, SiC or SiO₂, and no other material's, passivant's or step's energy was checked. r²SCAN's anharmonic X–H stretches were on average 2.6% from 12 measured ones, some of them on free surfaces. That failed our check, as it did no better between like cases than predicting no change. Against 10 measured levels of dangling bonds at Si and SiC under SiO₂, HSE06 was 0.58 eV off on average (28% of the gap). That failed our check, as it did no better between like cases than predicting no change. On Si its +1/0 levels were on average 0.31 eV too low (28%), and its 0/−1 levels 0.13 eV too high (12%). On SiC those of a C adatom over a second-layer C, which may not be the measured centre, were 2.01 eV too high (62%). Against 46 measured levels of main-group defects in bulk crystals, placed in the middle of such stacks' channels, HSE06 gave a value for 43, and was 0.13 eV off on average (7% of the gap). That missed our marks, but beat predicting no change between like cases. Against 24 measured levels of transition metals placed likewise, HSE06 was 0.18 eV off on average (13% of the gap). That passed our check. Against 9 measured levels in insulators, which are less surely assigned, HSE06 gave a value for 7, and was 0.54 eV off on average (8% of the insulator's calculated gap), mostly too low. That missed our marks, but beat predicting no change between like cases. Against 36 measured valence offsets at insulators, HSE06 was 0.73 eV off on average (36% of their size), mostly too low. That missed our marks, but beat predicting no change between like cases. HSE06's isotropic hyperfine couplings were a median of 22% from 9 measured ones. That missed our marks, but beat predicting no change between like cases. For GeO₂ on Ge(001), the HSE06 barrier for holes from Ge into amorphous GeO₂, as a mean over its interfaces, is 0.64 eV (16%) under the median of 3 laboratories' measurements, which span 0.9 eV. "], "members": [{"member": "2 F", "note": "With the passivant: In HSE06 these atoms have left their sites in the clean stack, by up to 2.4 Å: in charge +2, O152 and O188; in charge +1, Ge89, O152 and O188. The energies and levels of such a charge include that rearrangement.", "HSE06": -6.05, "HISS": -6.49, "r²SCAN": -6.42}, {"member": "2 H", "note": "In HSE06's charge +2 the passivant has left the defect's own atoms, and bonds to O134 and O192. In HSE06's charge +1 the passivant has left the defect's own atoms, and bonds to O134 and O192.", "HSE06": 0.49, "HISS": 0.36, "r²SCAN": 0.44}, {"member": "Cl", "note": "At mid-gap HSE06 has the charge 0 when bare, and −1 with the passivant. In HSE06's charge 0 the passivant has left the defect's own atoms, and bonds to Ge91. In HSE06's charge −1 the passivant is beyond a covalent bond's length from every atom of the stack. In HSE06's charge +1 and 0 the named bond is still whole, and another has broken. With the passivant: In HSE06's charge 0 the defect's rebonding has left Ge81 short of a bond, about 5 Å away and 2.3 Å into the Ge from interface 1, Ge(001) under GeO₂. In charge 0 an unpaired electron is centred there. A carrier on such an atom counts as staying at the defect, but the place given and the model of the images don't follow it there. ", "HSE06": -0.18, "HISS": -0.12, "r²SCAN": -0.53}, {"member": "F", "note": "At mid-gap HSE06 has the charge 0 when bare, and −1 with the passivant.", "HSE06": -2.34, "HISS": -2.51, "r²SCAN": -2.58}, {"member": "H", "note": "At mid-gap HSE06 has the charge 0 when bare, and −1 with the passivant. In HSE06's charge +1 the passivant has left the defect's own atoms, and bonds to O192. In HSE06's charge 0 the passivant has left the defect's own atoms, and bonds to O192. In HSE06's charge −1 the passivant has left the defect's own atoms, and bonds to O192. In HSE06's charge 0 and −1 the named bond is still whole, and another has broken. With the passivant: In HSE06 these atoms have left their sites in the clean stack, by up to 1.8 Å: in charge 0 and −1, O152, O188 and O192. The energies and levels of such a charge include that rearrangement.", "HSE06": 0.01, "HISS": 0.06, "r²SCAN": 0.01}, {"member": "H and F", "HSE06": -2.73, "HISS": -3.02, "r²SCAN": -2.97}, {"member": "H and OH", "HSE06": -2.1, "HISS": -2.42, "r²SCAN": -2.29}, {"member": "N", "note": "At mid-gap HSE06 has the charge 0 when bare, and +1 with the passivant. In HSE06's charge +1 the named bond is still whole, and another has broken. With the passivant: In r²SCAN charge −1 lies 0.80 eV lower, by its relaxation alone, once the defect has moved to a site nearby, which isn't counted here. With the passivant: In HSE06 these atoms have left their sites in the clean stack, by up to 1.5 Å: in charge +1, Ge92. The energies and levels of such a charge include that rearrangement.", "HSE06": 1.48, "HISS": 1.59, "r²SCAN": 1.25}, {"member": "NH", "HSE06": 0.12, "HISS": -0.07, "r²SCAN": -0.05}, {"member": "O", "HSE06": -2.3, "HISS": -2.56, "r²SCAN": -2.49}], "agreement": {"margin": 0.05, "all methods": {"on_each_member's_sign": {"agree": 8, "disagree": 1, "too_close_to_tell": 1}, "on_each_pair's_order": {"agree": 42, "disagree": 1, "too_close_to_tell": 2}}, "HISS against HSE06": {"on_each_member's_sign": {"agree": 8, "disagree": 1, "too_close_to_tell": 1}, "on_each_pair's_order": {"agree": 42, "disagree": 1, "too_close_to_tell": 2}, "mean_difference": -0.158, "mean_absolute_difference_as_percent_of_the_mean_size": 11.3, "mean_absolute_difference_in_changes_between_members_as_percent_of_their_mean_size": 8.7}, "r²SCAN against HSE06": {"on_each_member's_sign": {"agree": 8, "disagree": 0, "too_close_to_tell": 2}, "on_each_pair's_order": {"agree": 43, "disagree": 1, "too_close_to_tell": 1}, "mean_difference": -0.203, "mean_absolute_difference_as_percent_of_the_mean_size": 11.4, "mean_absolute_difference_in_changes_between_members_as_percent_of_their_mean_size": 5.4}}}, {"quantity": "the level +2/+1 with the passivant, in eV over the valence edge of Ge"}, {"quantity": "the level +2/0 with the passivant, in eV over the valence edge of Ge"}, {"quantity": "the level +1/0 with the passivant, in eV over the valence edge of Ge"}, {"quantity": "the level +1/−1 with the passivant, in eV over the valence edge of Ge"}, {"quantity": "the level 0/−1 with the passivant, in eV over the valence edge of Ge"}, {"quantity": "the level 0/−2 with the passivant, in eV over the valence edge of Ge"}]}